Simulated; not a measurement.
{"material": "amorphous SiO₂/largely crystalline HfO₂ with an oxide layer of 75% Zr and 25% Ti", "family": "dipole layers between amorphous silica and largely crystalline hafnia", "design": {"dopant": "Zr", "codopant": "Ti", "share": 25}, "added_cations_1e14_per_cm2": {"Ti": 1.81, "Zr": 5.44}, "method": "Learned potentials made this structure. NEP89 quenched the two films, and PET-MAD relaxed them, and then, with every mass set to 25 u, melted the middle of the stack at 5000 K, held it at 3200 K for 4.5 ps, cooled it to 1400 K in 9 ps and then to 100 K, and relaxed it. r²SCAN at 500 eV (PAW, Γ point, dipole correction) then relaxed it for up to 12 steps, towards 0.12 eV/Å. Atoms tagged 0 stayed where the potentials put them, and those tagged 2 moved as one body. The undoped stacks' and crystalline oxides' values were calculated beforehand in the DFT code, with the same PAW files. A threshold shift is the vacuum step of a blank, which is the same stack with a layer of HfO₂, less this stack's.", "check_against_measurements": "This method missed its check: for six elements, differences between mean shifts were 0.32 V off, where 0.25 was allowed and predicting no change gives 0.44. That supports a large change's direction, and not its size. The other quantities are unchecked. Measured with Ti alone, in other stacks: about +0.25 V for 1 nm of its oxide (Maeng et al., Applied Physics Letters 96, 082905, 2010). No measured shift was compared for Zr.", "limits": "There is no silicon channel, gate metal or fixed charge, and the layer was put at the interface by hand. The potentials have no explicit long-range electrostatics. PET-MAD's energies favour large dipoles more than r²SCAN's do, so it probably exaggerates differences between layers. The slab's free faces can set its gap. The melt's height is fixed by an assumed volume for each oxide, which the added thickness mostly repeats.", "note": "This is one small glass. Its step scatters from glass to glass by 0.6 to 1.2 V, depending on the layer, so only the mean of many is a prediction. A state's shares are as the DFT code divides it among the atoms, and another division would give other shares.", "zero_of_the_shifts": "The blank only adds HfO₂ to HfO₂, which should shift nothing, yet its vacuum step lies 0.26 ± 0.05 V from that of the stack with no layer, for an unknown cause. So the zero of these shifts is unsure by about that much, and those from the blank were mostly more negative than the measured ones. This layer's mean shift is negative from the blank and positive from the stack with no layer, so the calculation doesn't show which way it moves a threshold.", "threshold_shift_of_all_cells_V": {"mean": -0.047, "standard_error": 0.061, "cells": 127, "mean_from_the_stack_with_no_layer": 0.218}, "r2SCAN": {"vacuum_step_hafnia_less_silica_eV": -2.149, "slab_gap_eV": 3.34, "highest_filled_state_shares": {"O": 0.95, "Si": 0.02, "Hf": 0.01, "Zr": 0.01, "Ti": 0.0}, "lowest_empty_state_shares": {"O": 0.19, "Si": 0.0, "Hf": 0.03, "Zr": 0.01, "Ti": 0.77}, "threshold_shift_V": 0.527, "largest_force_left_eV_per_angstrom": 0.056, "dopants": {"Ti": {"effective_coordination_number": 4.51, "oxygen_bond_angstrom": 1.874, "share_of_its_oxygens_on_Si": 0.22, "share_of_its_oxygens_on_Hf": 0.56}, "Zr": {"effective_coordination_number": 5.42, "oxygen_bond_angstrom": 2.085, "share_of_its_oxygens_on_Si": 0.14, "share_of_its_oxygens_on_Hf": 0.79}}, "Si_O_Si_bridges": 43, "oxygens_on_one_Si": 10, "O_O_bonds": 0}, "structure_from_the_learned_potentials": {"cell_angstrom": [10.5, 10.5, 29.0], "elements": "O Si O Si O O O Si Si Si Si O O O O O O O Si O O O O O O O O Si Si O O O Si Si Si Si O O O O O Si O Si Si O O Si O O O Si Si Si O O Si O O O O O O O O O O Si Si O O Si O O O O Hf O Hf O Hf O O O O O O O Hf O O O O Hf O Hf Hf Hf Hf Hf O O O O O O O O Hf Hf O O O O O O O O Hf Hf O O Hf O Hf O O Hf O Hf O Hf O O Hf O Hf O Hf Hf O Hf O O O Zr O Zr O Zr O O Zr Zr O O O O O O Ti O O O O Ti Zr O", "tags": "111000110111011110001100110111010010110011110001111000000001000001000001122112111111121221121221221122221211112111222112122222222112112122121122111111111111111111111111", "positions_angstrom": [[8.86, 6.71, 12.302], [2.451, 2.306, 12.338], [6.93, 2.56, 10.082], [8.991, 2.382, 6.403], [5.299, 9.043, 7.302], [9.316, 6.219, 5.317], [0.837, 2.274, 12.616], [9.034, 10.068, 10.89], [4.609, 7.704, 7.885], [1.968, 4.912, 11.245], [7.511, 3.74, 11.051], [1.774, 9.894, 10.115], [9.418, 9.768, 7.665], [8.99, 1.488, 13.771], [7.516, 5.055, 10.029], [2.692, 6.357, 11.026], [4.376, 5.139, 9.587], [3.86, 3.095, 8.19], [1.38, 1.75, 6.762], [6.755, 5.609, 5.31], [2.807, 3.912, 12.194], [4.581, 7.682, 9.522], [10.026, 8.776, 5.316], [5.055, 3.831, 6.051], [8.92, 3.308, 11.802], [8.754, 0.824, 9.936], [8.08, 2.36, 7.757], [4.224, 6.456, 10.534], [10.175, 6.511, 11.366], [0.653, 7.796, 11.628], [10.437, 7.407, 7.515], [7.731, 9.44, 11.614], [5.292, 5.45, 5.983], [2.692, 6.386, 6.334], [2.543, 0.719, 9.518], [8.342, 5.941, 8.943], [5.04, 6.496, 11.931], [9.8, 6.089, 9.82], [0.071, 2.704, 6.676], [8.96, 0.892, 5.699], [1.912, 4.232, 9.758], [9.827, 2.72, 13.088], [0.536, 5.232, 11.892], [1.075, 9.375, 11.52], [9.948, 10.167, 6.166], [8.339, 5.241, 7.502], [8.464, 3.611, 5.484], [7.583, 1.504, 9.053], [2.099, 9.634, 12.748], [0.7, 8.671, 15.238], [3.428, 1.818, 13.551], [4.161, 2.634, 6.668], [5.199, 0.071, 7.817], [8.218, 5.172, 5.883], [0.951, 0.298, 6.164], [2.693, 2.35, 5.997], [10.4, 7.28, 5.884], [2.547, 5.174, 7.427], [3.906, 0.121, 8.796], [9.834, 8.963, 9.97], [8.208, 7.57, 8.784], [5.4, 6.366, 7.35], [3.919, 6.022, 5.3], [6.625, 0.3, 8.525], [1.715, 1.569, 8.326], [2.779, 1.626, 10.865], [4.995, 1.237, 6.691], [9.597, 8.398, 8.514], [3.162, 4.442, 8.755], [3.12, 7.67, 7.228], [1.366, 6.71, 5.482], [4.693, 6.613, 13.566], [7.838, 2.348, 16.401], [1.848, 9.737, 23.696], [1.85, 6.239, 23.7], [5.394, 2.912, 19.916], [3.485, 4.51, 16.317], [1.847, 2.736, 23.696], [6.669, 9.665, 17.872], [0.124, 6.136, 19.731], [4.057, 8.114, 19.586], [5.066, 4.738, 17.88], [2.592, 8.328, 18.102], [6.048, 7.379, 13.997], [8.141, 9.819, 19.472], [4.254, 4.489, 21.687], [4.529, 5.151, 14.403], [9.503, 4.495, 21.685], [2.999, 7.988, 23.272], [0.186, 9.673, 20.066], [0.112, 8.175, 17.991], [9.507, 7.987, 21.687], [5.388, 6.244, 20.058], [2.996, 0.987, 23.269], [6.774, 0.99, 21.883], [1.585, 6.527, 18.138], [0.413, 9.737, 22.167], [5.664, 6.239, 22.171], [9.078, 4.397, 15.954], [9.252, 7.983, 19.53], [9.5, 0.994, 21.684], [1.528, 4.489, 21.882], [9.54, 9.741, 23.635], [9.538, 2.741, 23.636], [9.973, 3.77, 14.336], [9.541, 6.239, 23.642], [10.265, 10.301, 11.908], [10.315, 3.98, 17.686], [3.919, 4.495, 19.642], [9.29, 4.384, 19.434], [6.778, 4.49, 21.881], [6.443, 3.996, 12.227], [8.114, 2.527, 19.236], [5.398, 9.728, 19.985], [4.25, 0.988, 21.686], [7.101, 6.238, 23.699], [4.291, 9.74, 23.644], [3.261, 9.985, 15.321], [6.509, 2.91, 17.839], [8.245, 0.989, 23.268], [2.911, 6.389, 19.705], [4.291, 6.236, 23.64], [8.25, 7.988, 23.27], [1.533, 7.988, 21.88], [2.996, 4.486, 23.27], [7.097, 2.741, 23.697], [6.781, 7.987, 21.882], [5.66, 2.74, 22.17], [7.099, 9.737, 23.697], [9.358, 0.962, 19.578], [0.1, 2.782, 20.023], [5.661, 9.738, 22.171], [0.288, 0.846, 18.159], [8.113, 6.225, 19.852], [0.411, 2.739, 22.167], [2.84, 9.825, 20.048], [8.248, 4.489, 23.27], [1.525, 0.988, 21.88], [4.187, 1.01, 19.574], [0.413, 6.24, 22.171], [8.442, 10.103, 16.823], [7.63, 8.037, 13.011], [4.256, 7.994, 21.689], [4.287, 2.738, 23.639], [2.428, 4.527, 18.213], [6.641, 6.297, 18.457], [2.355, 6.127, 16.34], [6.019, 3.656, 14.108], [6.139, 1.574, 14.122], [9.491, 8.309, 16.133], [5.416, 7.986, 18.028], [8.388, 9.054, 14.482], [4.41, 1.088, 15.201], [1.517, 2.571, 18.108], [7.76, 4.651, 17.866], [5.988, 10.328, 15.988], [2.789, 0.74, 18.03], [7.937, 7.809, 17.847], [7.328, 4.659, 15.03], [2.388, 2.876, 16.282], [2.301, 8.836, 14.371], [3.35, 7.406, 13.888], [5.748, 1.04, 18.207], [5.058, 2.938, 16.078], [9.452, 6.337, 15.997], [1.612, 9.849, 18.664], [7.78, 0.673, 15.142], [2.889, 2.654, 19.699]]}, "structure_after_r2SCAN": {"cell_angstrom": [10.5, 10.5, 29.0], "elements": "O Si O Si O O O Si Si Si Si O O O O O O O Si O O O O O O O O Si Si O O O Si Si Si Si O O O O O Si O Si Si O O Si O O O Si Si Si O O Si O O O O O O O O O O Si Si O O Si O O O O Hf O Hf O Hf O O O O O O O Hf O O O O Hf O Hf Hf Hf Hf Hf O O O O O O O O Hf Hf O O O O O O O O Hf Hf O O Hf O Hf O O Hf O Hf O Hf O O Hf O Hf O Hf Hf O Hf O O O Zr O Zr O Zr O O Zr Zr O O O O O O Ti O O O O Ti Zr O", "tags": "111000110111011110001100110111010010110011110001111000000001000001000001122112111111121221121221221122221211112111222112122222222112112122121122111111111111111111111111", "positions_angstrom": [[8.903, 6.779, 12.234], [2.41, 2.291, 12.234], [6.867, 2.571, 10.027], [8.991, 2.382, 6.403], [5.299, 9.043, 7.302], [9.316, 6.219, 5.317], [0.782, 2.32, 12.35], [9.028, 10.103, 10.851], [4.609, 7.704, 7.885], [2.053, 4.94, 11.279], [7.459, 3.795, 10.921], [1.701, 9.917, 9.982], [9.418, 9.768, 7.665], [8.868, 1.645, 13.332], [7.391, 5.13, 9.958], [2.872, 6.332, 11.122], [4.413, 5.139, 9.546], [3.86, 3.095, 8.19], [1.38, 1.75, 6.762], [6.755, 5.609, 5.31], [2.842, 3.882, 12.202], [4.601, 7.71, 9.507], [10.026, 8.776, 5.316], [5.055, 3.831, 6.051], [8.972, 3.485, 11.468], [8.781, 0.875, 9.915], [8.08, 2.36, 7.757], [4.348, 6.452, 10.493], [10.22, 6.514, 11.322], [0.742, 7.777, 11.505], [10.437, 7.407, 7.515], [7.66, 9.497, 11.468], [5.292, 5.45, 5.983], [2.692, 6.386, 6.334], [2.543, 0.718, 9.472], [8.342, 5.941, 8.943], [5.323, 6.606, 11.795], [9.79, 6.031, 9.812], [0.071, 2.704, 6.676], [8.96, 0.892, 5.699], [1.939, 4.284, 9.788], [9.797, 2.85, 12.753], [0.616, 5.285, 11.894], [1.068, 9.376, 11.396], [9.948, 10.167, 6.166], [8.339, 5.241, 7.502], [8.464, 3.611, 5.484], [7.574, 1.511, 9.038], [2.19, 9.696, 12.519], [0.774, 8.962, 14.887], [3.242, 1.717, 13.491], [4.161, 2.634, 6.668], [5.199, 0.071, 7.817], [8.218, 5.172, 5.883], [0.951, 0.298, 6.164], [2.693, 2.35, 5.997], [10.4, 7.28, 5.884], [2.547, 5.174, 7.427], [3.906, 0.121, 8.796], [9.822, 8.96, 9.97], [8.208, 7.57, 8.784], [5.4, 6.366, 7.35], [3.919, 6.022, 5.3], [6.625, 0.3, 8.525], [1.715, 1.569, 8.326], [2.814, 1.625, 10.795], [4.995, 1.237, 6.691], [9.597, 8.398, 8.514], [3.162, 4.442, 8.755], [3.12, 7.67, 7.228], [1.366, 6.71, 5.482], [4.812, 6.734, 13.385], [7.668, 2.77, 15.739], [2.011, 10.084, 23.177], [2.012, 6.586, 23.181], [5.532, 3.277, 19.41], [3.505, 4.816, 15.868], [2.009, 3.084, 23.177], [6.777, 9.959, 17.52], [0.254, 6.466, 19.272], [4.174, 8.442, 19.08], [5.177, 5.102, 17.406], [2.707, 8.66, 17.614], [6.018, 7.62, 13.962], [8.308, 10.12, 19.092], [4.416, 4.836, 21.168], [4.683, 5.265, 14.157], [9.665, 4.842, 21.166], [3.161, 8.335, 22.753], [0.376, 10.042, 19.559], [0.229, 8.52, 17.563], [9.669, 8.334, 21.168], [5.525, 6.574, 19.558], [3.158, 1.335, 22.75], [6.936, 1.337, 21.364], [1.671, 6.87, 17.674], [0.575, 10.084, 21.648], [5.826, 6.586, 21.652], [9.144, 4.759, 15.548], [9.374, 8.3, 19.071], [9.662, 1.341, 21.165], [1.691, 4.836, 21.363], [9.702, 10.088, 23.116], [9.7, 3.089, 23.117], [9.918, 3.902, 13.991], [9.704, 6.586, 23.123], [10.255, 10.251, 11.893], [10.415, 4.323, 17.243], [4.035, 4.859, 19.146], [9.398, 4.702, 18.965], [6.94, 4.838, 21.362], [6.495, 4.021, 12.178], [8.26, 2.814, 18.709], [5.555, 10.045, 19.469], [4.412, 1.336, 21.167], [7.263, 6.586, 23.18], [4.453, 10.087, 23.125], [3.451, 9.918, 15.058], [6.562, 3.257, 17.422], [8.407, 1.337, 22.749], [3.034, 6.741, 19.223], [4.453, 6.584, 23.121], [8.412, 8.335, 22.752], [1.696, 8.336, 21.361], [3.158, 4.834, 22.751], [7.259, 3.088, 23.178], [6.943, 8.335, 21.363], [5.822, 3.087, 21.651], [7.262, 10.085, 23.178], [9.505, 1.265, 19.054], [0.238, 3.103, 19.519], [5.824, 10.085, 21.652], [0.456, 1.171, 17.643], [8.234, 6.558, 19.353], [0.573, 3.086, 21.648], [3.0, 10.209, 19.504], [8.41, 4.837, 22.751], [1.687, 1.335, 21.361], [4.314, 1.362, 19.051], [0.575, 6.587, 21.652], [8.545, 10.544, 16.459], [7.563, 8.062, 12.805], [4.418, 8.342, 21.17], [4.449, 3.086, 23.12], [2.507, 4.876, 17.783], [6.755, 6.623, 17.943], [2.423, 6.474, 15.887], [6.249, 3.766, 14.1], [6.013, 1.671, 13.879], [9.576, 8.633, 15.736], [5.52, 8.279, 17.565], [8.336, 9.226, 14.175], [4.363, 1.176, 15.046], [1.6, 2.931, 17.635], [7.876, 4.94, 17.442], [6.034, 10.448, 15.707], [3.01, 1.079, 17.413], [8.05, 8.166, 17.393], [7.391, 5.201, 14.755], [2.303, 3.285, 15.801], [2.424, 8.863, 14.105], [3.388, 7.406, 13.533], [5.921, 1.37, 17.784], [5.003, 3.145, 15.838], [9.655, 6.659, 15.641], [1.759, 10.194, 18.132], [7.717, 0.813, 14.722], [3.037, 2.975, 19.18]]}, "run_times": ["melt and quench of 2 cells with the learned potential PET-MAD, 64 runs (168 atoms): 2,771 to 4,837 s each on 4 vCPUs (AMD EPYC, Intel Xeon).", "r²SCAN relaxation, 128 runs (168 atoms): 106 to 725 s each on 16 vCPUs (AMD EPYC, Intel Xeon).", "HSE06 single point, 4 runs (168 atoms): 511 to 561 s each on 16 vCPUs (AMD EPYC)."]}